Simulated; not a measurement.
{"formula": "Y3Si5ON9", "space_group": "Pbcm", "property": "dielectric response", "method": {"name": "r²SCAN perturbation theory, at 0 K", "program": "dft", "known_error": "In our tests against measurements, in r²SCAN, electronic permittivities of main-group and closed-shell compounds were typically 4% too high (65 crystals), and static ones under 20 were 4% off (85, mostly measured at room temperature)."}, "notes": ["The indices and the reflectance, at normal incidence, hold well below the gap and above the vibrations, and the polarisability is by Clausius and Mossotti's relation. A single permittivity is a mean over directions, and the single index and the reflectance follow from the mean electronic permittivity. The principal indices are listed lowest first, and the birefringence is their spread.", "Tensors have x along a and y in the plane of a and b, and a Born tensor is that of the atom at its site's listed position, with a row for each direction of the field. An element's sites are numbered in the structure's order.", "The listed frequencies are harmonic, at Γ and transverse, with each degenerate set given once. Stability away from Γ wasn't calculated.", "The remaining notes are on the crystal's structure and ground state.", "The gap in r²SCAN is typically 20 to 30% too narrow, by our tests."], "values": {"static_permittivity": 14.4, "electronic_permittivity": 4.68, "ionic_permittivity": 9.75, "refractive_index": 2.16, "principal_refractive_indices": [2.147, 2.164, 2.177], "birefringence": 0.029, "reflectance_below_the_gap": 0.135, "electronic_polarisability_Å3_per_formula_unit": 28.2, "static_permittivity_tensor": [[12.0, 0, 0], [0, 16.9, 0], [0, 0, 14.4]], "electronic_permittivity_tensor": [[4.61, 0, 0], [0, 4.74, 0], [0, 0, 4.68]], "born_charges_e": [{"site": "Y1", "mean": 3.74, "tensor": [[3.51, 0.19, 0], [0.42, 4.19, 0], [0, 0, 3.52]]}, {"site": "Y2", "mean": 3.72, "tensor": [[3.61, 0.11, 0.33], [0.15, 3.63, 0.34], [0.53, 0.15, 3.93]]}, {"site": "Si1", "mean": 3.52, "tensor": [[3.41, 0, 0], [0, 3.71, -0.13], [0, 0.06, 3.44]]}, {"site": "Si2", "mean": 3.1, "tensor": [[3.23, 0.3, 0], [0.29, 3.03, 0], [0, 0, 3.04]]}, {"site": "Si3", "mean": 3.2, "tensor": [[3.18, -0.08, 0], [-0.02, 3.12, 0], [0, 0, 3.31]]}, {"site": "Si4", "mean": 3.17, "tensor": [[3.32, -0.15, -0.06], [-0.11, 3.01, 0.34], [0.13, 0.27, 3.16]]}, {"site": "O", "mean": -2.36, "tensor": [[-2.99, 0.08, 0], [0.13, -2.1, 0], [0, 0, -1.98]]}, {"site": "N1", "mean": -2.93, "tensor": [[-2.64, -0.2, 0.58], [-0.06, -3.44, -0.83], [0.81, -0.87, -2.7]]}, {"site": "N2", "mean": -2.69, "tensor": [[-3.01, 0.04, 0], [0.25, -1.98, 0], [0, 0, -3.09]]}, {"site": "N3", "mean": -2.8, "tensor": [[-2.06, -0.22, 0], [-0.37, -3.56, 0], [0, 0, -2.76]]}, {"site": "N4", "mean": -2.77, "tensor": [[-2.59, 0.44, -0.18], [0.34, -3.2, 0.15], [-0.06, 0.07, -2.51]]}, {"site": "N5", "mean": -2.77, "tensor": [[-2.54, 0.24, -0.47], [0.13, -2.7, 0.17], [-0.34, 0.07, -3.08]]}, {"site": "N6", "mean": -2.74, "tensor": [[-3.1, -0.07, -0.2], [0.03, -2.23, 0.26], [-0.34, 0.18, -2.88]]}], "infrared_active_frequencies_cm-1": [95, 113, 114, 119, 121, 129, 151, 160, 172, 178, 179, 193, 207, 209, 220, 221, 230, 235, 268, 277, 279, 283, 294, 299, 303, 304, 322, 331, 349, 350, 356, 358, 365, 373, 379, 396, 397, 400, 446, 453, 458, 459, 470, 493, 506, 508, 511, 529, 553, 553, 557, 560, 576, 584, 613, 619, 661, 666, 678, 693, 705, 713, 717, 727, 736, 749, 749, 833, 836, 843, 859, 866, 887, 899, 910, 926, 943, 946, 987, 992, 1008, 1021, 1041, 1043, 1167, 1196], "permittivity_that_each_adds": [0.23, 0.15, 0.01, 0.52, 0.04, 0.98, 0.03, 1.07, 0.3, 0.6, 0.0, 0.32, 0.13, 0.74, 0.01, 0.04, 0.12, 0.19, 0.13, 0.03, 0.12, 0.01, 0.09, 0.05, 0.03, 0.23, 0.01, 0.03, 0.0, 0.02, 0.05, 0.0, 0.01, 0.0, 0.17, 0.0, 0.06, 0.02, 0.0, 0.06, 0.37, 0.01, 0.49, 0.17, 0.01, 0.01, 0.01, 0.16, 0.03, 0.22, 0.04, 0.01, 0.05, 0.02, 0.0, 0.04, 0.01, 0.02, 0.0, 0.03, 0.0, 0.06, 0.01, 0.0, 0.21, 0.01, 0.03, 0.0, 0.17, 0.19, 0.06, 0.16, 0.05, 0.13, 0.13, 0.05, 0.02, 0.1, 0.01, 0.0, 0.01, 0.0, 0.0, 0.01, 0.05, 0.0], "other_optical_frequencies_cm-1": [84, 91, 94, 95, 113, 113, 115, 116, 121, 121, 137, 138, 142, 146, 162, 165, 177, 179, 179, 188, 192, 206, 215, 219, 226, 240, 241, 254, 254, 266, 268, 282, 285, 285, 285, 287, 288, 300, 307, 309, 318, 319, 321, 330, 334, 338, 340, 345, 348, 350, 370, 378, 386, 390, 392, 412, 415, 425, 425, 427, 430, 432, 442, 463, 471, 480, 486, 491, 499, 501, 505, 506, 531, 532, 542, 547, 568, 577, 579, 587, 598, 602, 603, 623, 652, 666, 670, 674, 683, 688, 691, 700, 700, 703, 713, 716, 721, 734, 742, 743, 754, 754, 833, 836, 851, 855, 867, 867, 886, 907, 910, 941, 942, 946, 952, 953, 959, 959, 980, 986, 1005, 1012, 1015, 1025, 1034, 1162, 1173], "highest_polar_longitudinal_frequency_cm-1": 1198}, "structure": {"cell": {"a": 4.974, "b": 16.15, "c": 10.664}, "sites": [["Y", "4d", 0.2961, 0.204, 0.25], ["Y", "8e", 0.3375, 0.0999, 0.5713], ["Si", "4c", 0.8176, 0.25, 0], ["Si", "4d", 0.2511, 0.83, 0.25], ["Si", "4d", 0.3901, 0.027, 0.25], ["Si", "8e", 0.1042, 0.5762, 0.1037], ["O", "4d", 0.0818, 0.3329, 0.25], ["N", "4a", 0, 0, 0], ["N", "4d", 0.0588, 0.0629, 0.25], ["N", "4d", 0.404, 0.9242, 0.25], ["N", "8e", 0.0231, 0.1706, 0.056], ["N", "8e", 0.3895, 0.7176, 0.621], ["N", "8e", 0.4471, 0.5676, 0.1203]], "relaxed_in": "r²SCAN", "starting_structure": "a measured one from the Crystallography Open Database"}, "ground_state": {"method": "r²SCAN", "program": "dft", "energy_above_hull_meV_per_atom": 0, "magnetic_order": "none"}, "notes_on_the_results": {"notes": ["Of the 9.75 that the ions add to the mean permittivity, 1.07 comes from the vibration at 160 cm⁻¹ (kinetic energy 53% Y, 28% N and 18% Si) and 0.98 from that at 129 cm⁻¹ (67% Y, 20% N and 12% Si). The lowest vibration that adds 0.1 or more is at 95 cm⁻¹ (51% Y, 24% Si and 23% N), and adds 0.23. The polar vibrations' mean frequency, weighted by what each adds and taken over inverse squares, is 192 cm⁻¹.", "The lowest optical vibration's kinetic energy is 55% Y, 26% N and 19% Si, and the highest one's 81% N and 19% Si.", "The structure's symmetry forbids piezoelectricity."]}, "run_times": {"this_property": ["r²SCAN DFPT Γ-point phonons, permittivity and Born charges with their ground state (72 atoms, 16 k-points, further k-points of its own for the field's response): 3.8 min on 16 vCPUs (AMD EPYC)."]}}